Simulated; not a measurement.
{"formula": "Cu3SbSe4", "space_group": "I-42m", "property": "Bader charges", "method": {"name": "r²SCAN, with Bader's analysis of the density", "program": "our DFT code", "known_error": "In our tests on over 100 crystals, our DFT code's and VASP's mean charges of an element differed by 0.01 e in the median, and by about 0.3 e at most, in perchlorates, where our DFT code's match a calculation with all the electrons."}, "notes": ["A Bader charge is not an oxidation state: in a salt it's usually smaller, and in an alloy it also counts how the atoms share the space.", "Our own script averages the atoms' charges, and gives any maximum of the density on a bond between two like atoms of a non-metal or metalloid to those atoms.", "Electrons between the atoms, as in an electride, count as an atom's unless the density has a maximum there.", "The values leave out spin–orbit coupling.", "The remaining notes are on the crystal's structure and ground state.", "r²SCAN puts Cu's and Ag's filled d levels too high, so such a compound's gap is typically 0.6 to 1.1 eV too narrow, and can close."], "caution": "The crystal's structure or ground state is in some doubt; see the notes after the results.", "structure": {"cell": {"a": 5.664, "c": 11.286}, "sites": [["Cu", "2a", 0, 0, 0], ["Cu", "4d", 0, 0.5, 0.25], ["Sb", "2b", 0, 0, 0.5], ["Se", "8i", 0.2343, 0.2343, 0.1337]], "relaxed_in": "r²SCAN", "starting_structure": "a measured one from the Crystallography Open Database"}, "values": {"mean_charges_e": {"Cu": 0.44, "Sb": 1.03, "Se": -0.58}, "mean_basin_volumes_Å3": {"Cu": 15.1, "Sb": 24.5, "Se": 27.8}}, "ground_state": {"method": "r²SCAN", "program": "our DFT code", "energy_above_hull_meV_per_atom": 0, "magnetic_order": "none"}, "notes_on_the_results": {"notes": ["The remaining notes are on the crystal's structure and ground state.", "Learned potentials relaxed some other structures of this formula and put them higher, and DFT didn't calculate them, so one may still be lower."]}, "run_times": {"this_property": ["Our DFT code, r²SCAN single point with Bader charges (8 atoms, 600 k-points): 22 s on 4 vCPUs (AMD EPYC)."]}}